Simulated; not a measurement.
{"material": "Cr in Ag", "family": "solutes and stacking faults in silver and gold", "design": {"metal": "Ag", "solute": "Cr"}, "subject": "A solute's effect on the intrinsic stacking fault of an fcc metal", "method": "The DFT code: r²SCAN with PAW at 420 eV and Gaussian smearing of 0.2 eV, extrapolated to none. Periodic stacks of six close-packed layers of four atoms, with and without an intrinsic fault, have their atoms relaxed in a fixed cell, on a mesh of 15×15×5 k-points, or 17×17×6 in Cu. A solute's volume comes from the stress in a cube of 108 atoms, which the learned potential PET-OMat relaxes first. It has 6×6×6 k-points, or 3×3×3 where a solute off centre leaves too little symmetry, which moved three solutes' volumes by 0.3 to 0.8 Å³. Solutes from Ti to Co, Nb to Ru and Ta to Os are given a starting spin. If PET-OMat finds that a rattle lowers any stack with the solute, all four start from its rattled minima. Those stacks, and the ones with spin in Ag or Au, have 11×11×4 k-points, or 13×13×5 in Cu.", "check_against_measurements": {"summary": "Six pure metals' faults were compared with the medians of electron microscopy's values (among them Cockayne 1971, Stobbs 1971, Jenkins 1972, Carter 1977, Mills 1989 and Balk 2001), and the ratio between two of them was about 30% off. Five solutes' slopes were 1.6 mJ/m² off for each at.%, against 2.7 for predicting no change: Sn in Ag (Ruff 1967), and in Cu, where ours were all steeper, Al (Carter 1977 and others), Mn (Phil. Mag. A 56, 161, 1987), Zn (Howie 1961) and Ge (J. Phys. Soc. Japan 18 Suppl. II, 118, 1963), the last two being single alloys of 8 to 10 at.% that we set against other studies' pure Cu. A sixth, Mg in Al (Kritzinger 1967), whose measured change is within its own error, was missed by 36. Those slopes took the pure metal as the zero. After tests in thicker stacks the third layer replaced it, and the same five are then 0.95 mJ/m² off, which is no fresh test. Differences between solutes were tested only within Cu, while nothing checks a solute in Au or the added volume.", "properties": {"slope of the stacking-fault energy": {"bar": "missed, with an error of 1.6 mJ/m² on five solutes in Cu and Ag, which is just at the bar and beats the 2.7 of predicting no change, though counting an imprecise measurement in Al would make both about 15, and the slope's zero has since been changed", "least_change_taken_as_resolved": "2.4 mJ/m² per at.%"}}}, "limits": "All is at 0 K. The solute takes the place of a metal atom and lies at random, so it doesn't gather at the fault, and whether it would dissolve or precipitate isn't tested. Each solute has six images of itself two bond lengths away in its layer, with their spins parallel. The third layer is the slope's zero, which leaves out whatever the solute does from afar, as by swelling the lattice. For six solutes in Cu, five of them picked since their third layer lay far from the pure metal's value, stacks of twelve layers gave slopes within 1.0 mJ/m² of these with their own farthest layer as the zero, and within 2.6 with the pure metal as the zero. All four slopes that were checked in Cu were 0.4 to 1.2 mJ/m² too negative, so the sign of a slope smaller than that is unsure. A solute with spin starts from one state in each cell, and no lower one is sought. In the DFT code, another start lowered the unrelaxed stack with the solute beside the fault by 0.04 to 0.06 eV for Ti in Ag, by 0.02 for V in Au, and by under 0.01 for six other pairs. There 0.01 eV is 0.4 mJ/m² in the slope, so the sign of Ti's in Ag is unsure.", "values": [{"property": "volume that one dissolved atom adds", "value": -0.605, "unit": "Å³"}, {"property": "stacking-fault energy of the pure metal", "value": 18.212, "unit": "mJ/m²"}, {"property": "slope of the stacking-fault energy", "value": 0.301, "unit": "mJ/m² per at.%"}], "report": "Ag is fcc here, with a = 4.105 Å and a bulk modulus of 102 GPa.\nIn the grain, Cr (in place of one Ag, 12 neighbours at 2.89 Å and the next at 4.10, +4.0 µB) changes the volume by -0.60 Å³, or -3% of one Ag atom's. The learned potential PET-OMat relaxed that cell, and r²SCAN's forces on it were too small to ask for a further step.\nAt 0 K, the intrinsic stacking fault of pure Ag costs 18.2 mJ/m². With Cr as a quarter of the first, second or third layer from the fault, it costs 21.2, 17.9 or 17.7. In so thin a stack the solute's images can shift all three alike, so the third is taken as the zero. A random solution has the first two's differences from it on both sides of the fault, so each at.% changes the fault's energy by +0.30 mJ/m².\nCr started with a spin, and keeps 4.0 µB with no fault, and 4.0, 4.0 and 4.0 µB with one.", "cells": [{"cell": "clean grain", "dft_version": "0.2.0", "k_mesh": [6, 6, 6], "energy_eV": -821225.5032094361, "stress_GPa": [[0.0319, -0.0, 0.0], [-0.0, 0.0319, -0.0], [0.0, -0.0, 0.0319]], "total_site_moment_bohr_magnetons": 0.0, "start_made_by": "the ideal lattice", "start_angstrom": {"symbols": ["Ag", "Ag", "Ag", "Ag", "Ag", "Ag", "Ag", "Ag", "Ag", "Ag", "Ag", "Ag", "Ag", "Ag", "Ag", "Ag", "Ag", "Ag", "Ag", "Ag", "Ag", "Ag", "Ag", "Ag", "Ag", "Ag", "Ag", "Ag", "Ag", "Ag", "Ag", "Ag", "Ag", "Ag", "Ag", "Ag", "Ag", "Ag", "Ag", "Ag", "Ag", "Ag", "Ag", "Ag", "Ag", "Ag", "Ag", "Ag", "Ag", "Ag", "Ag", "Ag", "Ag", "Ag", "Ag", "Ag", "Ag", "Ag", "Ag", "Ag", "Ag", "Ag", "Ag", "Ag", "Ag", "Ag", "Ag", "Ag", "Ag", "Ag", "Ag", "Ag", "Ag", "Ag", "Ag", "Ag", "Ag", "Ag", "Ag", "Ag", "Ag", "Ag", "Ag", "Ag", "Ag", "Ag", "Ag", "Ag", "Ag", "Ag", "Ag", "Ag", "Ag", "Ag", "Ag", "Ag", "Ag", "Ag", "Ag", "Ag", "Ag", "Ag", "Ag", "Ag", "Ag", "Ag", "Ag", "Ag"], "cell": [[12.3144, 0.0, 0.0], [0.0, 12.3144, 0.0], [0.0, 0.0, 12.3144]], "positions": [[0.0, 0.0, 0.0], [0.0, 2.0524, 2.0524], [2.0524, 0.0, 2.0524], [2.0524, 2.0524, 0.0], [0.0, 0.0, 4.1048], [0.0, 2.0524, 6.1572], [2.0524, 0.0, 6.1572], [2.0524, 2.0524, 4.1048], [0.0, 0.0, 8.2096], [0.0, 2.0524, 10.262], [2.0524, 0.0, 10.262], [2.0524, 2.0524, 8.2096], [0.0, 4.1048, 0.0], [0.0, 6.1572, 2.0524], [2.0524, 4.1048, 2.0524], [2.0524, 6.1572, 0.0], [0.0, 4.1048, 4.1048], [0.0, 6.1572, 6.1572], [2.0524, 4.1048, 6.1572], [2.0524, 6.1572, 4.1048], [0.0, 4.1048, 8.2096], [0.0, 6.1572, 10.262], [2.0524, 4.1048, 10.262], [2.0524, 6.1572, 8.2096], [0.0, 8.2096, 0.0], [0.0, 10.262, 2.0524], [2.0524, 8.2096, 2.0524], [2.0524, 10.262, 0.0], [0.0, 8.2096, 4.1048], [0.0, 10.262, 6.1572], [2.0524, 8.2096, 6.1572], [2.0524, 10.262, 4.1048], [0.0, 8.2096, 8.2096], [0.0, 10.262, 10.262], [2.0524, 8.2096, 10.262], [2.0524, 10.262, 8.2096], [4.1048, 0.0, 0.0], [4.1048, 2.0524, 2.0524], [6.1572, 0.0, 2.0524], [6.1572, 2.0524, 0.0], [4.1048, 0.0, 4.1048], [4.1048, 2.0524, 6.1572], [6.1572, 0.0, 6.1572], [6.1572, 2.0524, 4.1048], [4.1048, 0.0, 8.2096], [4.1048, 2.0524, 10.262], [6.1572, 0.0, 10.262], [6.1572, 2.0524, 8.2096], [4.1048, 4.1048, 0.0], [4.1048, 6.1572, 2.0524], [6.1572, 4.1048, 2.0524], [6.1572, 6.1572, 0.0], [4.1048, 4.1048, 4.1048], [4.1048, 6.1572, 6.1572], [6.1572, 4.1048, 6.1572], [6.1572, 6.1572, 4.1048], [4.1048, 4.1048, 8.2096], [4.1048, 6.1572, 10.262], [6.1572, 4.1048, 10.262], [6.1572, 6.1572, 8.2096], [4.1048, 8.2096, 0.0], [4.1048, 10.262, 2.0524], [6.1572, 8.2096, 2.0524], [6.1572, 10.262, 0.0], [4.1048, 8.2096, 4.1048], [4.1048, 10.262, 6.1572], [6.1572, 8.2096, 6.1572], [6.1572, 10.262, 4.1048], [4.1048, 8.2096, 8.2096], [4.1048, 10.262, 10.262], [6.1572, 8.2096, 10.262], [6.1572, 10.262, 8.2096], [8.2096, 0.0, 0.0], [8.2096, 2.0524, 2.0524], [10.262, 0.0, 2.0524], [10.262, 2.0524, 0.0], [8.2096, 0.0, 4.1048], [8.2096, 2.0524, 6.1572], [10.262, 0.0, 6.1572], [10.262, 2.0524, 4.1048], [8.2096, 0.0, 8.2096], [8.2096, 2.0524, 10.262], [10.262, 0.0, 10.262], [10.262, 2.0524, 8.2096], [8.2096, 4.1048, 0.0], [8.2096, 6.1572, 2.0524], [10.262, 4.1048, 2.0524], [10.262, 6.1572, 0.0], [8.2096, 4.1048, 4.1048], [8.2096, 6.1572, 6.1572], [10.262, 4.1048, 6.1572], [10.262, 6.1572, 4.1048], [8.2096, 4.1048, 8.2096], [8.2096, 6.1572, 10.262], [10.262, 4.1048, 10.262], [10.262, 6.1572, 8.2096], [8.2096, 8.2096, 0.0], [8.2096, 10.262, 2.0524], [10.262, 8.2096, 2.0524], [10.262, 10.262, 0.0], [8.2096, 8.2096, 4.1048], [8.2096, 10.262, 6.1572], [10.262, 8.2096, 6.1572], [10.262, 10.262, 4.1048], [8.2096, 8.2096, 8.2096], [8.2096, 10.262, 10.262], [10.262, 8.2096, 10.262], [10.262, 10.262, 8.2096]]}, "relaxed_by_dft_angstrom": {"symbols": ["Ag", "Ag", "Ag", "Ag", "Ag", "Ag", "Ag", "Ag", "Ag", "Ag", "Ag", "Ag", "Ag", "Ag", "Ag", "Ag", "Ag", "Ag", "Ag", "Ag", "Ag", "Ag", "Ag", "Ag", "Ag", "Ag", "Ag", "Ag", "Ag", "Ag", "Ag", "Ag", "Ag", "Ag", "Ag", "Ag", "Ag", "Ag", "Ag", "Ag", "Ag", "Ag", "Ag", "Ag", "Ag", "Ag", "Ag", "Ag", "Ag", "Ag", "Ag", "Ag", "Ag", "Ag", "Ag", "Ag", "Ag", "Ag", "Ag", "Ag", "Ag", "Ag", "Ag", "Ag", "Ag", "Ag", "Ag", "Ag", "Ag", "Ag", "Ag", "Ag", "Ag", "Ag", "Ag", "Ag", "Ag", "Ag", "Ag", "Ag", "Ag", "Ag", "Ag", "Ag", "Ag", "Ag", "Ag", "Ag", "Ag", "Ag", "Ag", "Ag", "Ag", "Ag", "Ag", "Ag", "Ag", "Ag", "Ag", "Ag", "Ag", "Ag", "Ag", "Ag", "Ag", "Ag", "Ag", "Ag"], "cell": [[12.3144, 0.0, 0.0], [0.0, 12.3144, 0.0], [0.0, 0.0, 12.3144]], "positions": [[0.0, 0.0, 0.0], [0.0, 2.0524, 2.0524], [2.0524, 0.0, 2.0524], [2.0524, 2.0524, 0.0], [0.0, 0.0, 4.1048], [0.0, 2.0524, 6.1572], [2.0524, 0.0, 6.1572], [2.0524, 2.0524, 4.1048], [0.0, 0.0, 8.2096], [0.0, 2.0524, 10.262], [2.0524, 0.0, 10.262], [2.0524, 2.0524, 8.2096], [0.0, 4.1048, 0.0], [0.0, 6.1572, 2.0524], [2.0524, 4.1048, 2.0524], [2.0524, 6.1572, 0.0], [0.0, 4.1048, 4.1048], [0.0, 6.1572, 6.1572], [2.0524, 4.1048, 6.1572], [2.0524, 6.1572, 4.1048], [0.0, 4.1048, 8.2096], [0.0, 6.1572, 10.262], [2.0524, 4.1048, 10.262], [2.0524, 6.1572, 8.2096], [0.0, 8.2096, 0.0], [0.0, 10.262, 2.0524], [2.0524, 8.2096, 2.0524], [2.0524, 10.262, 0.0], [0.0, 8.2096, 4.1048], [0.0, 10.262, 6.1572], [2.0524, 8.2096, 6.1572], [2.0524, 10.262, 4.1048], [0.0, 8.2096, 8.2096], [0.0, 10.262, 10.262], [2.0524, 8.2096, 10.262], [2.0524, 10.262, 8.2096], [4.1048, 0.0, 0.0], [4.1048, 2.0524, 2.0524], [6.1572, 0.0, 2.0524], [6.1572, 2.0524, 0.0], [4.1048, 0.0, 4.1048], [4.1048, 2.0524, 6.1572], [6.1572, 0.0, 6.1572], [6.1572, 2.0524, 4.1048], [4.1048, 0.0, 8.2096], [4.1048, 2.0524, 10.262], [6.1572, 0.0, 10.262], [6.1572, 2.0524, 8.2096], [4.1048, 4.1048, 0.0], [4.1048, 6.1572, 2.0524], [6.1572, 4.1048, 2.0524], [6.1572, 6.1572, 0.0], [4.1048, 4.1048, 4.1048], [4.1048, 6.1572, 6.1572], [6.1572, 4.1048, 6.1572], [6.1572, 6.1572, 4.1048], [4.1048, 4.1048, 8.2096], [4.1048, 6.1572, 10.262], [6.1572, 4.1048, 10.262], [6.1572, 6.1572, 8.2096], [4.1048, 8.2096, 0.0], [4.1048, 10.262, 2.0524], [6.1572, 8.2096, 2.0524], [6.1572, 10.262, 0.0], [4.1048, 8.2096, 4.1048], [4.1048, 10.262, 6.1572], [6.1572, 8.2096, 6.1572], [6.1572, 10.262, 4.1048], [4.1048, 8.2096, 8.2096], [4.1048, 10.262, 10.262], [6.1572, 8.2096, 10.262], [6.1572, 10.262, 8.2096], [8.2096, 0.0, 0.0], [8.2096, 2.0524, 2.0524], [10.262, 0.0, 2.0524], [10.262, 2.0524, 0.0], [8.2096, 0.0, 4.1048], [8.2096, 2.0524, 6.1572], [10.262, 0.0, 6.1572], [10.262, 2.0524, 4.1048], [8.2096, 0.0, 8.2096], [8.2096, 2.0524, 10.262], [10.262, 0.0, 10.262], [10.262, 2.0524, 8.2096], [8.2096, 4.1048, 0.0], [8.2096, 6.1572, 2.0524], [10.262, 4.1048, 2.0524], [10.262, 6.1572, 0.0], [8.2096, 4.1048, 4.1048], [8.2096, 6.1572, 6.1572], [10.262, 4.1048, 6.1572], [10.262, 6.1572, 4.1048], [8.2096, 4.1048, 8.2096], [8.2096, 6.1572, 10.262], [10.262, 4.1048, 10.262], [10.262, 6.1572, 8.2096], [8.2096, 8.2096, 0.0], [8.2096, 10.262, 2.0524], [10.262, 8.2096, 2.0524], [10.262, 10.262, 0.0], [8.2096, 8.2096, 4.1048], [8.2096, 10.262, 6.1572], [10.262, 8.2096, 6.1572], [10.262, 10.262, 4.1048], [8.2096, 8.2096, 8.2096], [8.2096, 10.262, 10.262], [10.262, 8.2096, 10.262], [10.262, 10.262, 8.2096]]}}, {"cell": "grain with one Cr", "site": "in place of one Ag, 12 neighbours at 2.89 Å and the next at 4.10, +4.0 µB", "energy_from_the_grain_eV": 0.0, "dft_version": "0.2.0", "k_mesh": [6, 6, 6], "energy_eV": -817003.5801576469, "stress_GPa": [[0.065, -0.0, -0.0], [-0.0, 0.065, -0.0], [-0.0, -0.0, 0.065]], "total_site_moment_bohr_magnetons": 4.08, "start_made_by": "relaxation in the learned potential PET-OMat", "start_angstrom": {"symbols": ["Cr", "Ag", "Ag", "Ag", "Ag", "Ag", "Ag", "Ag", "Ag", "Ag", "Ag", "Ag", "Ag", "Ag", "Ag", "Ag", "Ag", "Ag", "Ag", "Ag", "Ag", "Ag", "Ag", "Ag", "Ag", "Ag", "Ag", "Ag", "Ag", "Ag", "Ag", "Ag", "Ag", "Ag", "Ag", "Ag", "Ag", "Ag", "Ag", "Ag", "Ag", "Ag", "Ag", "Ag", "Ag", "Ag", "Ag", "Ag", "Ag", "Ag", "Ag", "Ag", "Ag", "Ag", "Ag", "Ag", "Ag", "Ag", "Ag", "Ag", "Ag", "Ag", "Ag", "Ag", "Ag", "Ag", "Ag", "Ag", "Ag", "Ag", "Ag", "Ag", "Ag", "Ag", "Ag", "Ag", "Ag", "Ag", "Ag", "Ag", "Ag", "Ag", "Ag", "Ag", "Ag", "Ag", "Ag", "Ag", "Ag", "Ag", "Ag", "Ag", "Ag", "Ag", "Ag", "Ag", "Ag", "Ag", "Ag", "Ag", "Ag", "Ag", "Ag", "Ag", "Ag", "Ag", "Ag", "Ag"], "cell": [[12.3144, 0.0, 0.0], [0.0, 12.3144, 0.0], [0.0, 0.0, 12.3144]], "positions": [[0.001142, 0.002503, 0.005775], [0.001142, 2.045136, 2.048408], [2.043775, 0.002503, 2.048408], [2.043775, 2.045136, 0.005775], [0.001142, 0.002503, 4.10974], [0.001142, 2.053463, 6.162975], [2.052101, 0.002503, 6.162975], [2.052469, 2.05383, 4.109184], [0.001142, 0.002503, 8.216211], [0.001142, 2.045136, 10.277542], [2.043775, 0.002503, 10.277542], [2.052469, 2.05383, 8.216766], [0.001142, 4.106468, 0.005775], [0.001142, 6.159703, 2.056735], [2.052469, 4.105912, 2.057102], [2.052101, 6.159703, 0.005775], [0.001142, 4.105433, 4.108705], [0.001142, 6.159703, 6.162975], [2.052379, 4.106473, 6.162975], [2.052379, 6.159703, 4.109745], [0.001142, 4.105433, 8.217245], [0.001142, 6.159703, 10.269215], [2.052469, 4.105912, 10.268848], [2.052379, 6.159703, 8.216205], [0.001142, 8.212939, 0.005775], [0.001142, 10.27427, 2.048408], [2.052469, 8.213494, 2.057102], [2.043775, 10.27427, 0.005775], [0.001142, 8.213973, 4.108705], [0.001142, 10.265943, 6.162975], [2.052379, 8.212933, 6.162975], [2.052469, 10.265576, 4.109184], [0.001142, 8.213973, 8.217245], [0.001142, 10.27427, 10.277542], [2.052469, 8.213494, 10.268848], [2.052469, 10.265576, 8.216766], [4.105106, 0.002503, 0.005775], [4.104551, 2.05383, 2.057102], [6.158342, 0.002503, 2.056735], [6.158342, 2.053463, 0.005775], [4.104072, 0.002503, 4.108705], [4.105111, 2.053741, 6.162975], [6.158342, 0.002503, 6.162975], [6.158342, 2.053741, 4.109745], [4.104072, 0.002503, 8.217245], [4.104551, 2.05383, 10.268848], [6.158342, 0.002503, 10.269215], [6.158342, 2.053741, 8.216205], [4.104072, 4.105433, 0.005775], [4.105111, 6.159703, 2.057013], [6.158342, 4.106473, 2.057013], [6.158342, 6.159703, 0.005775], [4.104818, 4.10618, 4.109452], [4.104969, 6.159703, 6.162975], [6.158342, 4.10633, 6.162975], [6.158342, 6.159703, 4.109602], [4.104818, 4.10618, 8.216498], [4.105111, 6.159703, 10.268938], [6.158342, 4.106473, 10.268938], [6.158342, 6.159703, 8.216348], [4.104072, 8.213973, 0.005775], [4.104551, 10.265576, 2.057102], [6.158342, 8.212933, 2.057013], [6.158342, 10.265943, 0.005775], [4.104818, 8.213226, 4.109452], [4.105111, 10.265666, 6.162975], [6.158342, 8.213076, 6.162975], [6.158342, 10.265666, 4.109745], [4.104818, 8.213226, 8.216498], [4.104551, 10.265576, 10.268848], [6.158342, 8.212933, 10.268938], [6.158342, 10.265666, 8.216205], [8.211577, 0.002503, 0.005775], [8.212132, 2.05383, 2.057102], [10.272908, 0.002503, 2.048408], [10.272908, 2.045136, 0.005775], [8.212611, 0.002503, 4.108705], [8.211572, 2.053741, 6.162975], [10.264582, 0.002503, 6.162975], [10.264214, 2.05383, 4.109184], [8.212611, 0.002503, 8.217245], [8.212132, 2.05383, 10.268848], [10.272908, 0.002503, 10.277542], [10.264214, 2.05383, 8.216766], [8.212611, 4.105433, 0.005775], [8.211572, 6.159703, 2.057013], [10.264214, 4.105912, 2.057102], [10.264582, 6.159703, 0.005775], [8.211865, 4.10618, 4.109452], [8.211714, 6.159703, 6.162975], [10.264304, 4.106473, 6.162975], [10.264304, 6.159703, 4.109745], [8.211865, 4.10618, 8.216498], [8.211572, 6.159703, 10.268938], [10.264214, 4.105912, 10.268848], [10.264304, 6.159703, 8.216205], [8.212611, 8.213973, 0.005775], [8.212132, 10.265576, 2.057102], [10.264214, 8.213494, 2.057102], [10.272908, 10.27427, 0.005775], [8.211865, 8.213226, 4.109452], [8.211572, 10.265666, 6.162975], [10.264304, 8.212933, 6.162975], [10.264214, 10.265576, 4.109184], [8.211865, 8.213226, 8.216498], [8.212132, 10.265576, 10.268848], [10.264214, 8.213494, 10.268848], [10.264214, 10.265576, 8.216766]]}, "relaxed_by_dft_angstrom": {"symbols": ["Cr", "Ag", "Ag", "Ag", "Ag", "Ag", "Ag", "Ag", "Ag", "Ag", "Ag", "Ag", "Ag", "Ag", "Ag", "Ag", "Ag", "Ag", "Ag", "Ag", "Ag", "Ag", "Ag", "Ag", "Ag", "Ag", "Ag", "Ag", "Ag", "Ag", "Ag", "Ag", "Ag", "Ag", "Ag", "Ag", "Ag", "Ag", "Ag", "Ag", "Ag", "Ag", "Ag", "Ag", "Ag", "Ag", "Ag", "Ag", "Ag", "Ag", "Ag", "Ag", "Ag", "Ag", "Ag", "Ag", "Ag", "Ag", "Ag", "Ag", "Ag", "Ag", "Ag", "Ag", "Ag", "Ag", "Ag", "Ag", "Ag", "Ag", "Ag", "Ag", "Ag", "Ag", "Ag", "Ag", "Ag", "Ag", "Ag", "Ag", "Ag", "Ag", "Ag", "Ag", "Ag", "Ag", "Ag", "Ag", "Ag", "Ag", "Ag", "Ag", "Ag", "Ag", "Ag", "Ag", "Ag", "Ag", "Ag", "Ag", "Ag", "Ag", "Ag", "Ag", "Ag", "Ag", "Ag", "Ag"], "cell": [[12.3144, 0.0, 0.0], [0.0, 12.3144, 0.0], [0.0, 0.0, 12.3144]], "positions": [[0.001142, 0.002503, 0.005775], [0.001142, 2.045136, 2.048408], [2.043775, 0.002503, 2.048408], [2.043775, 2.045136, 0.005775], [0.001142, 0.002503, 4.10974], [0.001142, 2.053463, 6.162975], [2.052101, 0.002503, 6.162975], [2.052469, 2.05383, 4.109184], [0.001142, 0.002503, 8.216211], [0.001142, 2.045136, 10.277542], [2.043775, 0.002503, 10.277542], [2.052469, 2.05383, 8.216766], [0.001142, 4.106468, 0.005775], [0.001142, 6.159703, 2.056735], [2.052469, 4.105912, 2.057102], [2.052101, 6.159703, 0.005775], [0.001142, 4.105433, 4.108705], [0.001142, 6.159703, 6.162975], [2.052379, 4.106473, 6.162975], [2.052379, 6.159703, 4.109745], [0.001142, 4.105433, 8.217245], [0.001142, 6.159703, 10.269215], [2.052469, 4.105912, 10.268848], [2.052379, 6.159703, 8.216205], [0.001142, 8.212939, 0.005775], [0.001142, 10.27427, 2.048408], [2.052469, 8.213494, 2.057102], [2.043775, 10.27427, 0.005775], [0.001142, 8.213973, 4.108705], [0.001142, 10.265943, 6.162975], [2.052379, 8.212933, 6.162975], [2.052469, 10.265576, 4.109184], [0.001142, 8.213973, 8.217245], [0.001142, 10.27427, 10.277542], [2.052469, 8.213494, 10.268848], [2.052469, 10.265576, 8.216766], [4.105106, 0.002503, 0.005775], [4.104551, 2.05383, 2.057102], [6.158342, 0.002503, 2.056735], [6.158342, 2.053463, 0.005775], [4.104072, 0.002503, 4.108705], [4.105112, 2.053741, 6.162975], [6.158342, 0.002503, 6.162975], [6.158342, 2.053741, 4.109745], [4.104072, 0.002503, 8.217245], [4.104551, 2.05383, 10.268848], [6.158342, 0.002503, 10.269215], [6.158342, 2.053741, 8.216205], [4.104072, 4.105433, 0.005775], [4.105112, 6.159703, 2.057013], [6.158342, 4.106473, 2.057013], [6.158342, 6.159703, 0.005775], [4.104819, 4.10618, 4.109452], [4.104969, 6.159703, 6.162975], [6.158342, 4.10633, 6.162975], [6.158342, 6.159703, 4.109602], [4.104819, 4.10618, 8.216498], [4.105112, 6.159703, 10.268938], [6.158342, 4.106473, 10.268938], [6.158342, 6.159703, 8.216348], [4.104072, 8.213973, 0.005775], [4.104551, 10.265576, 2.057102], [6.158342, 8.212933, 2.057013], [6.158342, 10.265943, 0.005775], [4.104819, 8.213226, 4.109452], [4.105112, 10.265666, 6.162975], [6.158342, 8.213076, 6.162975], [6.158342, 10.265666, 4.109745], [4.104819, 8.213226, 8.216498], [4.104551, 10.265576, 10.268848], [6.158342, 8.212933, 10.268938], [6.158342, 10.265666, 8.216205], [8.211577, 0.002503, 0.005775], [8.212132, 2.05383, 2.057102], [10.272908, 0.002503, 2.048408], [10.272908, 2.045136, 0.005775], [8.212612, 0.002503, 4.108705], [8.211572, 2.053741, 6.162975], [10.264582, 0.002503, 6.162975], [10.264214, 2.05383, 4.109184], [8.212612, 0.002503, 8.217245], [8.212132, 2.05383, 10.268848], [10.272908, 0.002503, 10.277542], [10.264214, 2.05383, 8.216766], [8.212612, 4.105433, 0.005775], [8.211572, 6.159703, 2.057013], [10.264214, 4.105912, 2.057102], [10.264582, 6.159703, 0.005775], [8.211865, 4.10618, 4.109452], [8.211714, 6.159703, 6.162975], [10.264304, 4.106473, 6.162975], [10.264304, 6.159703, 4.109745], [8.211865, 4.10618, 8.216498], [8.211572, 6.159703, 10.268938], [10.264214, 4.105912, 10.268848], [10.264304, 6.159703, 8.216205], [8.212612, 8.213973, 0.005775], [8.212132, 10.265576, 2.057102], [10.264214, 8.213494, 2.057102], [10.272908, 10.27427, 0.005775], [8.211865, 8.213226, 4.109452], [8.211572, 10.265666, 6.162975], [10.264304, 8.212933, 6.162975], [10.264214, 10.265576, 4.109184], [8.211865, 8.213226, 8.216498], [8.212132, 10.265576, 10.268848], [10.264214, 8.213494, 10.268848], [10.264214, 10.265576, 8.216766]]}}, {"cell": "close-packed stack, pure, with no fault", "dft_version": "0.2.0", "k_mesh": [15, 15, 5], "energy_eV": -182494.56517566176, "stress_GPa": [[0.1023, 0.0, 0.0], [0.0, 0.1023, 0.0], [0.0, 0.0, -0.0302]], "total_site_moment_bohr_magnetons": 0.0, "start_made_by": "the ideal lattice", "start_angstrom": {"symbols": ["Ag", "Ag", "Ag", "Ag", "Ag", "Ag", "Ag", "Ag", "Ag", "Ag", "Ag", "Ag", "Ag", "Ag", "Ag", "Ag", "Ag", "Ag", "Ag", "Ag", "Ag", "Ag", "Ag", "Ag"], "cell": [[5.805347, -0.0, 0.0], [2.902673, 5.027578, 0.0], [0.0, 0.0, 14.220137]], "positions": [[0.0, 0.0, 0.0], [1.451337, 2.513789, 0.0], [2.902673, -0.0, 0.0], [4.35401, 2.513789, 0.0], [1.451337, 0.83793, 2.370023], [2.902673, 3.351718, 2.370023], [4.35401, 0.83793, 2.370023], [5.805347, 3.351718, 2.370023], [2.902673, 1.675859, 4.740046], [4.35401, 4.189648, 4.740046], [5.805347, 1.675859, 4.740046], [7.256683, 4.189648, 4.740046], [4.35401, 2.513789, 7.110069], [2.902673, 0.0, 7.110069], [1.451337, 2.513789, 7.110069], [-0.0, 0.0, 7.110069], [5.805347, 3.351718, 9.480091], [4.35401, 0.83793, 9.480091], [2.902673, 3.351718, 9.480091], [1.451337, 0.83793, 9.480091], [7.256683, 4.189648, 11.850114], [5.805347, 1.675859, 11.850114], [4.35401, 4.189648, 11.850114], [2.902673, 1.675859, 11.850114]]}, "relaxed_by_dft_angstrom": {"symbols": ["Ag", "Ag", "Ag", "Ag", "Ag", "Ag", "Ag", "Ag", "Ag", "Ag", "Ag", "Ag", "Ag", "Ag", "Ag", "Ag", "Ag", "Ag", "Ag", "Ag", "Ag", "Ag", "Ag", "Ag"], "cell": [[5.805347, 0.0, 0.0], [2.902673, 5.027578, 0.0], [0.0, 0.0, 14.220137]], "positions": [[-0.0, -0.0, 0.0], [1.451336, 2.513789, 0.0], [2.902674, -0.0, 0.0], [4.35401, 2.513789, 0.0], [1.451337, 0.837929, 2.370023], [2.902673, 3.351718, 2.370023], [4.35401, 0.837929, 2.370023], [5.805347, 3.351718, 2.370023], [2.902673, 1.675859, 4.740046], [4.35401, 4.189648, 4.740046], [5.805347, 1.675859, 4.740046], [7.256683, 4.189648, 4.740046], [4.35401, 2.513789, 7.110069], [2.902674, -0.0, 7.110069], [1.451336, 2.513789, 7.110069], [-0.0, -0.0, 7.110069], [5.805347, 3.351718, 9.480091], [4.35401, 0.837929, 9.480091], [2.902673, 3.351718, 9.480091], [1.451337, 0.837929, 9.480091], [7.256683, 4.189648, 11.850114], [5.805347, 1.675859, 11.850114], [4.35401, 4.189648, 11.850114], [2.902673, 1.675859, 11.850114]]}}, {"cell": "close-packed stack, pure, with a fault", "dft_version": "0.2.0", "k_mesh": [15, 15, 5], "energy_eV": -182494.53199913597, "stress_GPa": [[0.1084, -0.0008, 0.0215], [-0.0008, 0.1075, -0.0124], [0.0215, -0.0124, -0.2204]], "total_site_moment_bohr_magnetons": 0.0, "start_made_by": "the ideal lattice", "start_angstrom": {"symbols": ["Ag", "Ag", "Ag", "Ag", "Ag", "Ag", "Ag", "Ag", "Ag", "Ag", "Ag", "Ag", "Ag", "Ag", "Ag", "Ag", "Ag", "Ag", "Ag", "Ag", "Ag", "Ag", "Ag", "Ag"], "cell": [[5.805347, -0.0, 0.0], [2.902673, 5.027578, 0.0], [-1.451337, 0.83793, 14.220137]], "positions": [[0.0, 0.0, 0.0], [1.451337, 2.513789, 0.0], [2.902673, -0.0, 0.0], [4.35401, 2.513789, 0.0], [1.451337, 0.83793, 2.370023], [2.902673, 3.351718, 2.370023], [4.35401, 0.83793, 2.370023], [5.805347, 3.351718, 2.370023], [2.902673, 1.675859, 4.740046], [4.35401, 4.189648, 4.740046], [5.805347, 1.675859, 4.740046], [7.256683, 4.189648, 4.740046], [4.35401, 2.513789, 7.110069], [5.805347, 5.027578, 7.110069], [1.451337, 2.513789, 7.110069], [2.902673, 5.027578, 7.110069], [5.805347, 3.351718, 9.480091], [4.35401, 0.83793, 9.480091], [2.902673, 3.351718, 9.480091], [1.451337, 0.83793, 9.480091], [1.451337, 4.189648, 11.850114], [0.0, 1.675859, 11.850114], [4.35401, 4.189648, 11.850114], [2.902673, 1.675859, 11.850114]]}, "relaxed_by_dft_angstrom": {"symbols": ["Ag", "Ag", "Ag", "Ag", "Ag", "Ag", "Ag", "Ag", "Ag", "Ag", "Ag", "Ag", "Ag", "Ag", "Ag", "Ag", "Ag", "Ag", "Ag", "Ag", "Ag", "Ag", "Ag", "Ag"], "cell": [[5.805347, 0.0, 0.0], [2.902673, 5.027578, 0.0], [-1.451337, 0.83793, 14.220137]], "positions": [[-0.00011, 6.3e-05, 0.003446], [1.451227, 2.513852, 0.003446], [2.902564, 6.3e-05, 0.003446], [4.3539, 2.513852, 0.003446], [1.451288, 0.837958, 2.375123], [2.902624, 3.351747, 2.375123], [4.353961, 0.837958, 2.375123], [5.805298, 3.351747, 2.375123], [2.902654, 1.67587, 4.741737], [4.353991, 4.189659, 4.741737], [5.805328, 1.67587, 4.741737], [7.256664, 4.189659, 4.741737], [4.354029, 2.513778, 7.108378], [5.805366, 5.027567, 7.108378], [1.451356, 2.513778, 7.108378], [2.902692, 5.027567, 7.108378], [5.805396, 3.35169, 9.474992], [4.354059, 0.837901, 9.474992], [2.902722, 3.35169, 9.474992], [1.451386, 0.837901, 9.474992], [1.451446, 4.189585, 11.846668], [0.00011, 1.675796, 11.846668], [4.35412, 4.189585, 11.846668], [2.902783, 1.675796, 11.846668]]}}, {"cell": "close-packed stack, one Cr, with no fault", "dft_version": "0.2.0", "k_mesh": [11, 11, 4], "energy_eV": -178272.6627799609, "stress_GPa": [[0.0387, -0.0, -0.0], [-0.0, 0.0387, -0.0], [-0.0, -0.0, 0.0117]], "total_site_moment_bohr_magnetons": 4.2, "start_made_by": "the ideal lattice", "start_angstrom": {"symbols": ["Cr", "Ag", "Ag", "Ag", "Ag", "Ag", "Ag", "Ag", "Ag", "Ag", "Ag", "Ag", "Ag", "Ag", "Ag", "Ag", "Ag", "Ag", "Ag", "Ag", "Ag", "Ag", "Ag", "Ag"], "cell": [[5.802518, 0.0, -0.0], [2.901259, 5.025128, -0.0], [0.0, -0.0, 14.213209]], "positions": [[0.0, 0.0, 0.0], [1.45063, 2.512564, -0.0], [2.901259, 0.0, -0.0], [4.351889, 2.512564, -0.0], [1.45063, 0.837521, 2.368868], [2.901259, 3.350085, 2.368868], [4.351889, 0.837521, 2.368868], [5.802518, 3.350085, 2.368868], [2.901259, 1.675043, 4.737736], [4.351889, 4.187607, 4.737736], [5.802518, 1.675043, 4.737736], [7.253148, 4.187607, 4.737736], [4.351889, 2.512564, 7.106604], [2.901259, -0.0, 7.106604], [1.45063, 2.512564, 7.106604], [-0.0, -0.0, 7.106604], [5.802518, 3.350085, 9.475473], [4.351889, 0.837521, 9.475473], [2.901259, 3.350085, 9.475473], [1.45063, 0.837521, 9.475473], [7.253148, 4.187607, 11.844341], [5.802518, 1.675043, 11.844341], [4.351889, 4.187607, 11.844341], [2.901259, 1.675043, 11.844341]]}, "relaxed_by_dft_angstrom": {"symbols": ["Cr", "Ag", "Ag", "Ag", "Ag", "Ag", "Ag", "Ag", "Ag", "Ag", "Ag", "Ag", "Ag", "Ag", "Ag", "Ag", "Ag", "Ag", "Ag", "Ag", "Ag", "Ag", "Ag", "Ag"], "cell": [[5.802518, 0.0, 0.0], [2.901259, 5.025128, 0.0], [0.0, 0.0, 14.213209]], "positions": [[0.0, 0.0, -0.0], [1.45063, 2.512564, -0.0], [2.901259, 0.0, -0.0], [4.351889, 2.512564, -0.0], [1.446681, 0.835242, 2.360632], [2.901259, 3.354645, 2.360632], [4.355837, 0.835242, 2.360632], [5.802518, 3.350085, 2.364021], [2.901259, 1.675043, 4.73837], [4.35241, 4.187306, 4.735682], [5.802518, 1.675645, 4.735682], [7.252626, 4.187306, 4.735682], [4.351889, 2.512564, 7.106604], [2.901259, 0.0, 7.106604], [1.45063, 2.512564, 7.106604], [0.0, 0.0, 7.106604], [5.802518, 3.350085, 9.474839], [4.351367, 0.837822, 9.477527], [2.901259, 3.349483, 9.477527], [1.451151, 0.837822, 9.477527], [7.257096, 4.189886, 11.852577], [5.802518, 1.670483, 11.852577], [4.34794, 4.189886, 11.852577], [2.901259, 1.675043, 11.849188]]}}, {"cell": "close-packed stack, one Cr in layer 1 from a fault", "dft_version": "0.2.0", "k_mesh": [11, 11, 4], "energy_eV": -178272.62414136162, "stress_GPa": [[0.0333, 0.0102, 0.0492], [0.0102, 0.0451, -0.0284], [0.0492, -0.0284, -0.1846]], "total_site_moment_bohr_magnetons": 4.22, "start_made_by": "the ideal lattice", "start_angstrom": {"symbols": ["Cr", "Ag", "Ag", "Ag", "Ag", "Ag", "Ag", "Ag", "Ag", "Ag", "Ag", "Ag", "Ag", "Ag", "Ag", "Ag", "Ag", "Ag", "Ag", "Ag", "Ag", "Ag", "Ag", "Ag"], "cell": [[5.802518, 0.0, -0.0], [2.901259, 5.025128, -0.0], [-1.45063, 0.837521, 14.213209]], "positions": [[0.0, 0.0, 0.0], [1.45063, 2.512564, -0.0], [2.901259, 0.0, -0.0], [4.351889, 2.512564, -0.0], [1.45063, 0.837521, 2.368868], [2.901259, 3.350085, 2.368868], [4.351889, 0.837521, 2.368868], [5.802518, 3.350085, 2.368868], [2.901259, 1.675043, 4.737736], [4.351889, 4.187607, 4.737736], [5.802518, 1.675043, 4.737736], [7.253148, 4.187607, 4.737736], [4.351889, 2.512564, 7.106604], [5.802518, 5.025128, 7.106604], [1.45063, 2.512564, 7.106604], [2.901259, 5.025128, 7.106604], [5.802518, 3.350085, 9.475473], [4.351889, 0.837521, 9.475473], [2.901259, 3.350085, 9.475473], [1.45063, 0.837521, 9.475473], [1.45063, 4.187607, 11.844341], [0.0, 1.675043, 11.844341], [4.351889, 4.187607, 11.844341], [2.901259, 1.675043, 11.844341]]}, "relaxed_by_dft_angstrom": {"symbols": ["Cr", "Ag", "Ag", "Ag", "Ag", "Ag", "Ag", "Ag", "Ag", "Ag", "Ag", "Ag", "Ag", "Ag", "Ag", "Ag", "Ag", "Ag", "Ag", "Ag", "Ag", "Ag", "Ag", "Ag"], "cell": [[5.802518, 0.0, 0.0], [2.901259, 5.025128, 0.0], [-1.45063, 0.837521, 14.213209]], "positions": [[2e-05, -1.1e-05, 0.00368], [1.452182, 2.511668, 0.003842], [2.901095, 0.002095, 0.003006], [4.349993, 2.511659, 0.003006], [1.446399, 0.834557, 2.368648], [2.901712, 3.355231, 2.368648], [4.35625, 0.835004, 2.367572], [5.802233, 3.35025, 2.364456], [2.901442, 1.674937, 4.741674], [4.353498, 4.186677, 4.739963], [5.80245, 1.676646, 4.736835], [7.251725, 4.186864, 4.736835], [4.352424, 2.511991, 7.106263], [5.803282, 5.024951, 7.106263], [1.450051, 2.512898, 7.105031], [2.900469, 5.025584, 7.102379], [5.802598, 3.350039, 9.471216], [4.352144, 0.837374, 9.472173], [2.901115, 3.350506, 9.470568], [1.450193, 0.837435, 9.470568], [1.45035, 4.192138, 11.847293], [-0.004064, 1.673019, 11.847293], [4.352076, 4.187498, 11.84856], [2.905621, 1.672524, 11.846315]]}}, {"cell": "close-packed stack, one Cr in layer 2 from a fault", "dft_version": "0.2.0", "k_mesh": [11, 11, 4], "energy_eV": -178272.63027453428, "stress_GPa": [[0.0412, 0.0087, 0.0485], [0.0087, 0.0513, -0.028], [0.0485, -0.028, -0.1633]], "total_site_moment_bohr_magnetons": 4.21, "start_made_by": "the ideal lattice", "start_angstrom": {"symbols": ["Ag", "Ag", "Ag", "Ag", "Cr", "Ag", "Ag", "Ag", "Ag", "Ag", "Ag", "Ag", "Ag", "Ag", "Ag", "Ag", "Ag", "Ag", "Ag", "Ag", "Ag", "Ag", "Ag", "Ag"], "cell": [[5.802518, 0.0, -0.0], [2.901259, 5.025128, -0.0], [-1.45063, 0.837521, 14.213209]], "positions": [[0.0, 0.0, 0.0], [1.45063, 2.512564, -0.0], [2.901259, 0.0, -0.0], [4.351889, 2.512564, -0.0], [1.45063, 0.837521, 2.368868], [2.901259, 3.350085, 2.368868], [4.351889, 0.837521, 2.368868], [5.802518, 3.350085, 2.368868], [2.901259, 1.675043, 4.737736], [4.351889, 4.187607, 4.737736], [5.802518, 1.675043, 4.737736], [7.253148, 4.187607, 4.737736], [4.351889, 2.512564, 7.106604], [5.802518, 5.025128, 7.106604], [1.45063, 2.512564, 7.106604], [2.901259, 5.025128, 7.106604], [5.802518, 3.350085, 9.475473], [4.351889, 0.837521, 9.475473], [2.901259, 3.350085, 9.475473], [1.45063, 0.837521, 9.475473], [1.45063, 4.187607, 11.844341], [0.0, 1.675043, 11.844341], [4.351889, 4.187607, 11.844341], [2.901259, 1.675043, 11.844341]]}, "relaxed_by_dft_angstrom": {"symbols": ["Ag", "Ag", "Ag", "Ag", "Cr", "Ag", "Ag", "Ag", "Ag", "Ag", "Ag", "Ag", "Ag", "Ag", "Ag", "Ag", "Ag", "Ag", "Ag", "Ag", "Ag", "Ag", "Ag", "Ag"], "cell": [[5.802518, 0.0, 0.0], [2.901259, 5.025128, 0.0], [-1.45063, 0.837521, 14.213209]], "positions": [[0.003469, 0.002408, 0.011847], [1.450279, 2.508356, 0.011847], [2.897664, 0.002076, 0.011964], [4.351992, 2.512505, 0.006446], [1.450933, 0.837346, 2.37403], [2.901464, 3.349967, 2.374047], [4.351974, 0.837613, 2.37398], [5.802481, 3.349965, 2.37398], [2.897338, 1.672345, 4.731685], [4.352265, 4.192351, 4.731685], [5.806377, 1.672815, 4.730952], [7.252772, 4.187823, 4.734291], [4.351769, 2.512633, 7.10606], [5.803189, 5.024741, 7.105596], [1.450691, 2.513389, 7.101611], [2.900575, 5.024662, 7.101611], [5.803067, 3.349011, 9.471076], [4.353093, 0.837583, 9.471076], [2.90062, 3.350454, 9.471233], [1.449288, 0.838296, 9.468242], [1.449923, 4.188014, 11.841841], [0.00025, 1.674898, 11.844571], [4.352782, 4.18842, 11.841208], [2.901001, 1.673862, 11.841208]]}}, {"cell": "close-packed stack, one Cr in layer 3 from a fault", "dft_version": "0.2.0", "k_mesh": [11, 11, 4], "energy_eV": -178272.63062956007, "stress_GPa": [[0.0409, 0.0086, 0.0485], [0.0086, 0.0509, -0.028], [0.0485, -0.028, -0.1646]], "total_site_moment_bohr_magnetons": 4.2, "start_made_by": "the ideal lattice", "start_angstrom": {"symbols": ["Ag", "Ag", "Ag", "Ag", "Ag", "Ag", "Ag", "Ag", "Cr", "Ag", "Ag", "Ag", "Ag", "Ag", "Ag", "Ag", "Ag", "Ag", "Ag", "Ag", "Ag", "Ag", "Ag", "Ag"], "cell": [[5.802518, 0.0, -0.0], [2.901259, 5.025128, -0.0], [-1.45063, 0.837521, 14.213209]], "positions": [[0.0, 0.0, 0.0], [1.45063, 2.512564, -0.0], [2.901259, 0.0, -0.0], [4.351889, 2.512564, -0.0], [1.45063, 0.837521, 2.368868], [2.901259, 3.350085, 2.368868], [4.351889, 0.837521, 2.368868], [5.802518, 3.350085, 2.368868], [2.901259, 1.675043, 4.737736], [4.351889, 4.187607, 4.737736], [5.802518, 1.675043, 4.737736], [7.253148, 4.187607, 4.737736], [4.351889, 2.512564, 7.106604], [5.802518, 5.025128, 7.106604], [1.45063, 2.512564, 7.106604], [2.901259, 5.025128, 7.106604], [5.802518, 3.350085, 9.475473], [4.351889, 0.837521, 9.475473], [2.901259, 3.350085, 9.475473], [1.45063, 0.837521, 9.475473], [1.45063, 4.187607, 11.844341], [0.0, 1.675043, 11.844341], [4.351889, 4.187607, 11.844341], [2.901259, 1.675043, 11.844341]]}, "relaxed_by_dft_angstrom": {"symbols": ["Ag", "Ag", "Ag", "Ag", "Ag", "Ag", "Ag", "Ag", "Cr", "Ag", "Ag", "Ag", "Ag", "Ag", "Ag", "Ag", "Ag", "Ag", "Ag", "Ag", "Ag", "Ag", "Ag", "Ag"], "cell": [[5.802518, 0.0, 0.0], [2.901259, 5.025128, 0.0], [-1.45063, 0.837521, 14.213209]], "positions": [[-0.000349, 0.000202, 0.002941], [1.449858, 2.51301, 0.003943], [2.901271, -0.000527, 0.006252], [4.352352, 2.512818, 0.006252], [1.454622, 0.840159, 2.382192], [2.900971, 3.345309, 2.382192], [4.347974, 0.839782, 2.382512], [5.802722, 3.349968, 2.378949], [2.901525, 1.674889, 4.739522], [4.351926, 4.187585, 4.739568], [5.802601, 1.674959, 4.739406], [7.253262, 4.187577, 4.739406], [4.347948, 2.509782, 7.096875], [5.802958, 5.029932, 7.096875], [1.454519, 2.510318, 7.096014], [2.90086, 5.025358, 7.099825], [5.802514, 3.350088, 9.470996], [4.352566, 0.83713, 9.471259], [2.901256, 3.350787, 9.466778], [1.45002, 0.837173, 9.466778], [1.451235, 4.186308, 11.841892], [0.001428, 1.675168, 11.841892], [4.351319, 4.187936, 11.840377], [2.899901, 1.675827, 11.839393]]}}], "run_times": ["r²SCAN equation of state in the DFT code (1 atoms): 14 s on 16 vCPUs (Intel Xeon).", "vibrations with the learned potential PET-OMat (108 atoms): 63 s on 16 vCPUs (Intel Xeon).", "search for sites, and vibrations, with the learned potential PET-OMat (108 atoms): 124 s on 16 vCPUs (AMD EPYC).", "r²SCAN relaxation, 3 runs (24 to 108 atoms): 33 to 119 s each on 16 vCPUs (AMD EPYC).", "r²SCAN relaxation, 5 runs (24 to 108 atoms): 87 to 234 s each on 60 vCPUs (AMD EPYC).", "search for states of lower symmetry with the learned potential PET-OMat (24 atoms): 17 s on 16 vCPUs (AMD EPYC)."]}